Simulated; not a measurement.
{"material": "amorphous SiO₂/largely crystalline HfO₂ with an oxide layer of 75% Sr and 25% V", "family": "dipole layers between amorphous silica and largely crystalline hafnia", "design": {"dopant": "V", "codopant": "Sr", "share": 75}, "added_cations_1e14_per_cm2": {"Sr": 5.44, "V": 1.81}, "method": "Learned potentials made this structure. NEP89 quenched the two films, and PET-MAD relaxed them, and then, with every mass set to 25 u, melted the middle of the stack at 5000 K, held it at 3200 K for 4.5 ps, cooled it to 1400 K in 9 ps and then to 100 K, and relaxed it. r²SCAN at 500 eV (PAW, Γ point, dipole correction) then relaxed it for up to 12 steps, towards 0.12 eV/Å. Atoms tagged 0 stayed where the potentials put them, and those tagged 2 moved as one body. The undoped stacks' and crystalline oxides' values were calculated beforehand in the DFT code, with the same PAW files. A threshold shift is the vacuum step of a blank, which is the same stack with a layer of HfO₂, less this stack's.", "check_against_measurements": "This method missed its check: for six elements, differences between mean shifts were 0.32 V off, where 0.25 was allowed and predicting no change gives 0.44. That supports a large change's direction, and not its size. The other quantities are unchecked. Measured with Sr alone, in other stacks: the most negative of five caps of unknown dose (Kirsch et al., Applied Physics Letters, 2008), whose shifts were 0.25 to 0.6 V in size (Sivasubramani et al., VLSI Symposium 2007). No measured shift was compared for V.", "limits": "There is no silicon channel, gate metal or fixed charge, and the layer was put at the interface by hand. The potentials have no explicit long-range electrostatics. PET-MAD's energies favour large dipoles more than r²SCAN's do, so it probably exaggerates differences between layers. The slab's free faces can set its gap. The melt's height is fixed by an assumed volume for each oxide, which the added thickness mostly repeats.", "note": "This is one small glass. Its step scatters from glass to glass by 0.6 to 1.2 V, depending on the layer, so only the mean of many is a prediction. A state's shares are as the DFT code divides it among the atoms, and another division would give other shares.", "zero_of_the_shifts": "The blank only adds HfO₂ to HfO₂, which should shift nothing, yet its vacuum step lies 0.26 ± 0.05 V from that of the stack with no layer, for an unknown cause. So the zero of these shifts is unsure by about that much, and those from the blank were mostly more negative than the measured ones.", "threshold_shift_of_all_cells_V": {"mean": -0.966, "standard_error": 0.083, "cells": 128, "mean_from_the_stack_with_no_layer": -0.702}, "r2SCAN": {"vacuum_step_hafnia_less_silica_eV": -2.045, "slab_gap_eV": 2.464, "highest_filled_state_shares": {"O": 0.94, "Si": 0.04, "Hf": 0.0, "V": 0.0, "Sr": 0.01}, "lowest_empty_state_shares": {"O": 0.28, "Si": 0.0, "Hf": 0.04, "V": 0.66, "Sr": 0.01}, "threshold_shift_V": 0.254, "largest_force_left_eV_per_angstrom": 0.093, "dopants": {"Sr": {"effective_coordination_number": 5.58, "oxygen_bond_angstrom": 2.582, "share_of_its_oxygens_on_Si": 0.38, "share_of_its_oxygens_on_Hf": 0.66}, "V": {"effective_coordination_number": 3.85, "oxygen_bond_angstrom": 1.705, "share_of_its_oxygens_on_Si": 0.0, "share_of_its_oxygens_on_Hf": 0.75}}, "Si_O_Si_bridges": 43, "oxygens_on_one_Si": 10, "O_O_bonds": 0}, "structure_from_the_learned_potentials": {"cell_angstrom": [10.5, 10.5, 29.0], "elements": "O O Si O Si O Si O O O O Si O Si O O Si O O O O O O Si O O O O Si O O O Si Si Si O O Si O O Si O Si O O Si Si O O Si O Si Si O Si Si O O O O O O O O O O O Si O O Si Si Hf O O Hf O Hf Hf O O O O O O Hf O Hf O O O O O Hf Hf O Hf Hf O O Hf Hf O O Hf Hf Hf O O Hf O Hf O O O O O O Hf Hf O O O Hf O Hf O O O O O O O O O O O O Hf O O O Hf Hf O V Sr O O O O V O Sr O Sr Sr O Sr O Sr O O", "tags": "1110001100010010101011111100111101111010010011000101000010111001101101012222221122122222112122221221112112112121112222121212112111211111211211211111111111111111111", "positions_angstrom": [[6.838, 2.609, 9.999], [2.88, 5.515, 9.962], [8.121, 7.859, 11.245], [10.055, 2.446, 8.803], [4.059, 4.326, 5.853], [10.076, 6.903, 7.644], [4.749, 8.006, 15.744], [9.127, 1.283, 12.402], [9.13, 8.247, 5.766], [6.52, 6.773, 7.608], [8.006, 0.011, 5.698], [4.328, 8.823, 10.542], [5.602, 4.932, 5.787], [1.937, 6.441, 5.545], [1.224, 7.46, 9.598], [5.473, 0.71, 6.435], [2.134, 6.742, 10.758], [7.048, 4.171, 7.84], [4.559, 9.809, 11.754], [9.766, 10.467, 7.551], [9.143, 0.352, 9.977], [5.538, 8.099, 9.678], [8.9, 9.164, 11.844], [3.251, 0.635, 9.222], [4.805, 4.072, 9.463], [6.715, 7.868, 12.058], [3.003, 5.303, 5.007], [2.064, 6.485, 7.17], [8.458, 0.208, 11.417], [6.996, 5.213, 13.188], [2.037, 3.38, 9.08], [1.39, 6.346, 12.086], [3.913, 1.186, 6.279], [6.678, 8.381, 13.606], [6.436, 4.018, 9.369], [4.576, 1.315, 9.872], [5.217, 9.538, 16.014], [9.46, 9.825, 6.061], [6.899, 5.152, 10.494], [7.665, 1.368, 7.892], [1.809, 9.397, 5.802], [8.08, 7.844, 9.637], [6.841, 5.403, 6.784], [6.835, 9.361, 7.811], [6.806, 9.925, 13.913], [0.948, 2.392, 9.734], [6.793, 7.977, 8.666], [0.389, 10.054, 5.277], [3.007, 0.001, 5.57], [5.825, 1.64, 10.869], [3.948, 2.685, 5.56], [3.291, 4.376, 8.91], [1.074, 7.456, 8.005], [0.328, 6.162, 5.24], [9.141, 1.09, 8.567], [9.542, 6.713, 6.118], [0.474, 7.226, 16.372], [3.537, 4.511, 7.333], [3.463, 9.548, 9.332], [6.874, 0.416, 11.221], [8.848, 6.483, 11.75], [3.166, 1.264, 7.725], [1.465, 8.93, 7.365], [0.574, 2.772, 11.267], [3.448, 7.6, 11.151], [2.218, 7.992, 5.04], [10.153, 3.138, 13.81], [7.876, 5.136, 11.835], [8.254, 5.712, 6.004], [1.772, 0.991, 9.834], [6.946, 0.243, 6.941], [9.825, 2.758, 12.303], [9.83, 8.8, 23.556], [2.826, 2.302, 21.987], [8.075, 4.706, 23.983], [8.078, 0.892, 22.468], [9.824, 2.305, 21.984], [4.577, 0.892, 22.471], [3.534, 4.733, 18.714], [5.014, 2.23, 16.055], [2.826, 7.55, 21.971], [1.078, 9.944, 23.988], [4.44, 3.426, 20.102], [8.081, 9.949, 23.988], [9.828, 5.023, 22.168], [6.328, 8.801, 23.56], [6.326, 10.277, 22.178], [1.079, 6.138, 22.451], [7.946, 6.485, 17.209], [10.06, 3.971, 17.343], [4.574, 9.948, 23.993], [1.4, 8.072, 19.441], [9.833, 7.551, 21.968], [2.828, 3.556, 23.569], [6.327, 3.559, 23.564], [8.076, 2.263, 23.94], [2.865, 1.986, 19.915], [9.826, 3.557, 23.566], [9.829, 10.277, 22.172], [5.095, 4.915, 14.941], [4.087, 0.386, 17.137], [6.294, 4.142, 20.119], [4.579, 2.261, 23.944], [4.489, 6.107, 20.286], [6.633, 7.124, 18.684], [1.078, 0.891, 22.466], [9.377, 3.108, 15.626], [1.933, 3.803, 19.506], [1.078, 7.502, 23.926], [9.734, 5.844, 16.896], [1.078, 4.7, 23.984], [6.977, 5.818, 15.219], [3.164, 7.848, 15.823], [8.075, 0.543, 20.383], [6.328, 5.024, 22.163], [8.081, 7.508, 23.922], [6.323, 2.303, 21.984], [2.83, 5.021, 22.17], [1.904, 8.161, 17.379], [8.078, 6.141, 22.449], [7.417, 3.953, 15.946], [4.579, 4.705, 23.984], [7.497, 5.888, 20.054], [2.827, 8.799, 23.558], [2.71, 0.233, 15.588], [6.354, 10.303, 19.752], [1.073, 2.258, 23.941], [0.624, 9.844, 17.325], [0.144, 9.821, 14.673], [8.782, 3.838, 11.708], [6.33, 7.554, 21.97], [3.09, 4.336, 16.761], [3.066, 6.661, 18.31], [7.668, 8.835, 18.696], [1.118, 1.011, 20.324], [5.286, 2.415, 12.163], [4.581, 7.507, 23.922], [0.378, 1.758, 16.0], [6.682, 2.664, 17.327], [2.828, 10.275, 22.175], [5.654, 7.051, 16.725], [4.575, 0.72, 20.384], [4.578, 6.14, 22.449], [3.406, 7.9, 19.878], [7.847, 7.614, 14.517], [4.049, 3.68, 15.507], [4.509, 4.726, 12.379], [6.011, 0.751, 18.007], [5.344, 8.508, 19.602], [3.341, 9.414, 18.275], [7.54, 2.987, 19.155], [0.958, 0.197, 15.819], [3.144, 1.842, 18.005], [4.619, 0.594, 13.646], [5.661, 4.552, 18.199], [10.029, 2.8, 19.535], [9.982, 9.476, 19.78], [8.222, 1.656, 16.514], [10.476, 7.322, 13.706], [9.269, 5.36, 15.101], [7.833, 9.777, 16.138], [3.219, 3.242, 14.172], [5.337, 7.599, 14.241]]}, "structure_after_r2SCAN": {"cell_angstrom": [10.5, 10.5, 29.0], "elements": "O O Si O Si O Si O O O O Si O Si O O Si O O O O O O Si O O O O Si O O O Si Si Si O O Si O O Si O Si O O Si Si O O Si O Si Si O Si Si O O O O O O O O O O O Si O O Si Si Hf O O Hf O Hf Hf O O O O O O Hf O Hf O O O O O Hf Hf O Hf Hf O O Hf Hf O O Hf Hf Hf O O Hf O Hf O O O O O O Hf Hf O O O Hf O Hf O O O O O O O O O O O O Hf O O O Hf Hf O V Sr O O O O V O Sr O Sr Sr O Sr O Sr O O", "tags": "1110001100010010101011111100111101111010010011000101000010111001101101012222221122122222112122221221112112112121112222121212112111211111211211211111111111111111111", "positions_angstrom": [[6.848, 2.554, 10.001], [2.968, 5.534, 9.943], [8.132, 7.793, 11.221], [10.055, 2.446, 8.803], [4.059, 4.326, 5.853], [10.076, 6.903, 7.644], [4.714, 7.823, 15.663], [9.101, 1.201, 12.416], [9.13, 8.247, 5.766], [6.52, 6.773, 7.608], [8.006, 0.011, 5.698], [4.321, 8.81, 10.504], [5.602, 4.932, 5.787], [1.937, 6.441, 5.545], [1.225, 7.429, 9.598], [5.473, 0.71, 6.435], [2.155, 6.715, 10.74], [7.048, 4.171, 7.84], [4.577, 9.815, 11.693], [9.766, 10.467, 7.551], [9.191, 0.339, 9.973], [5.53, 8.073, 9.665], [8.913, 9.096, 11.812], [3.257, 0.616, 9.206], [4.814, 4.006, 9.461], [6.717, 7.78, 12.009], [3.003, 5.303, 5.007], [2.064, 6.485, 7.17], [8.474, 0.139, 11.388], [6.957, 5.128, 13.133], [2.037, 3.397, 9.133], [1.419, 6.266, 12.057], [3.913, 1.186, 6.279], [6.647, 8.253, 13.563], [6.445, 3.956, 9.355], [4.593, 1.283, 9.84], [5.167, 9.355, 15.951], [9.46, 9.825, 6.061], [6.934, 5.083, 10.466], [7.665, 1.368, 7.892], [1.809, 9.397, 5.802], [8.086, 7.811, 9.618], [6.841, 5.403, 6.784], [6.835, 9.361, 7.811], [6.757, 9.794, 13.878], [0.948, 2.37, 9.732], [6.793, 7.977, 8.666], [0.389, 10.054, 5.277], [3.007, 0.001, 5.57], [5.842, 1.553, 10.85], [3.948, 2.685, 5.56], [3.31, 4.361, 8.908], [1.074, 7.456, 8.005], [0.328, 6.162, 5.24], [9.141, 1.09, 8.567], [9.542, 6.713, 6.118], [0.474, 7.012, 16.24], [3.537, 4.511, 7.333], [3.466, 9.528, 9.286], [6.897, 0.324, 11.15], [8.85, 6.411, 11.728], [3.166, 1.264, 7.725], [1.465, 8.93, 7.365], [0.562, 2.685, 11.276], [3.414, 7.635, 11.155], [2.218, 7.992, 5.04], [10.219, 2.969, 13.838], [7.884, 5.061, 11.812], [8.254, 5.712, 6.004], [1.786, 0.976, 9.825], [6.946, 0.243, 6.941], [9.836, 2.658, 12.325], [9.784, 8.572, 23.478], [2.781, 2.074, 21.91], [8.03, 4.478, 23.905], [8.033, 0.664, 22.39], [9.779, 2.077, 21.907], [4.532, 0.664, 22.393], [3.48, 4.518, 18.626], [4.948, 2.049, 15.957], [2.781, 7.322, 21.893], [1.032, 9.716, 23.91], [4.397, 3.204, 20.019], [8.036, 9.721, 23.911], [9.783, 4.795, 22.09], [6.283, 8.573, 23.482], [6.281, 10.049, 22.101], [1.034, 5.91, 22.373], [7.936, 6.348, 17.148], [9.982, 3.814, 17.29], [4.529, 9.72, 23.916], [1.349, 7.781, 19.361], [9.788, 7.323, 21.89], [2.783, 3.328, 23.491], [6.282, 3.331, 23.486], [8.03, 2.035, 23.862], [2.824, 1.77, 19.838], [9.781, 3.329, 23.489], [9.784, 10.049, 22.095], [5.05, 4.737, 14.87], [4.015, 0.161, 17.08], [6.242, 3.936, 20.038], [4.534, 2.033, 23.866], [4.426, 5.882, 20.215], [6.596, 6.927, 18.602], [1.033, 0.663, 22.389], [9.312, 2.926, 15.593], [1.884, 3.586, 19.43], [1.032, 7.274, 23.849], [9.696, 5.678, 16.79], [1.033, 4.472, 23.907], [6.937, 5.656, 15.151], [3.134, 7.649, 15.745], [8.032, 0.332, 20.307], [6.282, 4.796, 22.085], [8.035, 7.28, 23.844], [6.278, 2.075, 21.906], [2.784, 4.793, 22.093], [1.87, 7.927, 17.299], [8.033, 5.913, 22.371], [7.36, 3.79, 15.907], [4.534, 4.477, 23.907], [7.443, 5.687, 19.982], [2.782, 8.571, 23.481], [2.596, 0.019, 15.568], [6.31, 10.087, 19.672], [1.028, 2.03, 23.863], [0.559, 9.597, 17.317], [-0.026, 9.683, 14.704], [8.797, 3.766, 11.776], [6.284, 7.326, 21.892], [3.021, 4.128, 16.674], [3.046, 6.445, 18.21], [7.621, 8.643, 18.643], [1.081, 0.781, 20.252], [5.322, 2.306, 12.163], [4.536, 7.279, 23.844], [0.275, 1.561, 16.119], [6.603, 2.467, 17.248], [2.782, 10.047, 22.097], [5.624, 6.864, 16.636], [4.517, 0.487, 20.311], [4.533, 5.912, 22.372], [3.352, 7.667, 19.804], [7.805, 7.481, 14.48], [3.993, 3.501, 15.416], [4.507, 4.602, 12.321], [5.936, 0.554, 17.948], [5.292, 8.284, 19.509], [3.272, 9.203, 18.218], [7.475, 2.778, 19.073], [0.852, 0.012, 15.844], [3.124, 1.655, 17.93], [4.584, 0.516, 13.626], [5.601, 4.359, 18.126], [9.975, 2.542, 19.43], [9.94, 9.225, 19.723], [8.127, 1.471, 16.424], [10.475, 7.208, 13.658], [9.193, 5.186, 15.021], [7.84, 9.586, 16.066], [3.165, 3.074, 14.077], [5.302, 7.441, 14.157]]}, "run_times": ["melt and quench of 2 cells with the learned potential PET-MAD, 64 runs (163 atoms): 2,560 to 5,248 s each on 4 vCPUs (AMD EPYC, Intel Xeon).", "r²SCAN relaxation, 128 runs (163 atoms): 107 to 1,574 s each on 16 vCPUs (AMD EPYC, Intel Xeon).", "HSE06 single point, 4 runs (163 atoms): 439 to 1,027 s each on 16 vCPUs (AMD EPYC, Intel Xeon)."]}